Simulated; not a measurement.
{"material": "amorphous Lu₀.₆Ta₀.₄O₁.₉ on monolayer WSe₂", "family": "amorphous insulators on monolayer channels", "design": {"channel": "WSe2", "host": "Lu", "guest": "Ta", "share": 0.4, "nitrogen": 0}, "what": "one cell of amorphous Lu₀.₆Ta₀.₄O₁.₉", "formula": "Lu20Ta14O65", "method": "Quenched from the melt with the learned potential PET-MAD, which also gave the vibrations, and relaxed with its cell in r²SCAN (our DFT code). The gap with vibrations is from one snapshot, so its difference from the gap at rest is noisy. A gap is at Γ. It passes over one filled level for every 20 anions, and up to as many empty ones that are spread over fewer than ten atoms. The optical permittivity is from r²SCAN in VASP.", "check_against_measurements": {"summary": "This method failed its check, against 20 barriers for holes by photoemission on MoS₂ and WS₂ of one or more layers. A change of insulator was 1.31 eV off (root mean square), where 0.5 was allowed and predicting no change gives 1.28. The values were 1.0 eV off, and the worst, one each of TiO₂ and ZnO, 2.5 eV. Three changes of channel on silica were 0.95 eV off, against 0.57. Six conduction edges by internal photoemission were from 0.4 eV too low to 1.4 eV too high. These figures are from before hydrogen was tethered to the anions in the melt. The channel's gap, which the barrier for electrons subtracts, is unchecked, as are the density, the permittivity and the bonds.", "properties": {}}, "caveats": ["By our own rule, a cell is partly crystallised if its cations' strongest Bragg peak is over half a perfect crystal's. Glassy ones have 0.15 to 0.4 of it, and some lie between.", "The hybrid's gaps of these glasses can miss those of real films by about 2 eV either way. Silica's is 9.9 eV against a measured 8.9 (Afanas'ev and Stesmans, 2000)."], "quench_ps": 13.8, "partly_crystallised": false, "density_g_cm3": 9.255, "optical_permittivity_zz": 4.144, "gap_ev": {"r2scan": 4.11, "hse06": 5.038, "dielectric_dependent_pbe0": 5.723, "dielectric_dependent_pbe0_with_vibrations": 5.957}, "cations": {"Lu": {"anions_around": 6.95, "median_bond_angstrom": 2.261}, "Ta": {"anions_around": 6.214, "median_bond_angstrom": 1.997}}, "largest_force_left_ev_angstrom": 0.09, "structure_from_learned_potential": {"lattice_angstrom": [[10.995, 0.0, 0.0], [0.0, 10.995, 0.0], [0.0, 0.0, 10.995]], "sites_fractional": [["O", 0.3152, 0.4627, 0.0135], ["O", 0.0492, 0.1389, 0.1449], ["O", 0.1712, 0.1672, 0.4237], ["Lu", 0.4311, 0.3042, 0.0848], ["Lu", 0.6839, 0.5779, 0.5043], ["O", 0.0557, 0.3879, 0.2726], ["Ta", 0.4284, 0.9945, 0.1593], ["Lu", 0.6755, 0.1145, 0.0294], ["O", 0.5566, 0.2225, 0.6978], ["O", 0.0991, 0.1317, 0.7885], ["Ta", 0.1431, 0.973, 0.7391], ["O", 0.4736, 0.2807, 0.4416], ["O", 0.7121, 0.4204, 0.3952], ["Lu", 0.9268, 0.8367, 0.0075], ["O", 0.3443, 0.7324, 0.7277], ["O", 0.5788, 0.3521, 0.2243], ["O", 0.223, 0.6789, 0.2359], ["Ta", 0.0822, 0.767, 0.246], ["O", 0.8446, 0.3338, 0.992], ["O", 0.7443, 0.2026, 0.5136], ["Lu", 0.0885, 0.2215, 0.6011], ["Lu", 0.7553, 0.7948, 0.6971], ["O", 0.2544, 0.7066, 0.9417], ["O", 0.6996, 0.6486, 0.33], ["O", 0.427, 0.9998, 0.4764], ["O", 0.8682, 0.8662, 0.5492], ["O", 0.7165, 0.0114, 0.6478], ["O", 0.5929, 0.4864, 0.8089], ["Lu", 0.7015, 0.8312, 0.2822], ["O", 0.6318, 0.52, 0.0532], ["Ta", 0.7019, 0.4103, 0.9147], ["O", 0.5384, 0.1327, 0.1819], ["Lu", 0.1763, 0.0205, 0.0249], ["O", 0.8327, 0.0009, 0.0711], ["Lu", 0.4601, 0.58, 0.7081], ["Lu", 0.6203, 0.1989, 0.3507], ["Ta", 0.8622, 0.0403, 0.526], ["Ta", 0.9166, 0.0528, 0.2144], ["O", 0.8832, 0.9027, 0.2951], ["Lu", 0.3602, 0.6317, 0.1071], ["O", 0.5228, 0.9971, 0.9911], ["O", 0.5904, 0.7291, 0.8006], ["Ta", 0.7211, 0.2019, 0.6933], ["Ta", 0.5658, 0.9456, 0.5557], ["Lu", 0.0541, 0.7944, 0.5372], ["Ta", 0.673, 0.6858, 0.9593], ["O", 0.4979, 0.9608, 0.7131], ["O", 0.7384, 0.7604, 0.0993], ["O", 0.3202, 0.2701, 0.8639], ["O", 0.077, 0.3514, 0.752], ["O", 0.0589, 0.9123, 0.1435], ["O", 0.7964, 0.3554, 0.7555], ["O", 0.3064, 0.0323, 0.2865], ["O", 0.7944, 0.7963, 0.8786], ["O", 0.0718, 0.555, 0.8688], ["O", 0.8299, 0.4646, 0.1989], ["Ta", 0.4201, 0.4297, 0.3872], ["Lu", 0.9498, 0.2306, 0.8643], ["O", 0.9974, 0.6818, 0.1166], ["O", 0.0466, 0.9467, 0.8972], ["Ta", 0.2108, 0.3957, 0.8843], ["O", 0.3327, 0.364, 0.2459], ["O", 0.7888, 0.1771, 0.2227], ["O", 0.7647, 0.1375, 0.8512], ["O", 0.981, 0.3889, 0.5182], ["O", 0.6803, 0.9992, 0.4209], ["O", 0.0963, 0.6085, 0.6098], ["O", 0.2582, 0.1096, 0.624], ["O", 0.2751, 0.4506, 0.4681], ["O", 0.6087, 0.7828, 0.5465], ["O", 0.5077, 0.717, 0.0147], ["O", 0.5021, 0.5279, 0.5279], ["O", 0.8087, 0.5609, 0.926], ["O", 0.5208, 0.8809, 0.2393], ["O", 0.0124, 0.6793, 0.378], ["O", 0.4813, 0.5583, 0.2645], ["O", 0.9353, 0.1245, 0.3887], ["Lu", 0.103, 0.5092, 0.4251], ["Lu", 0.884, 0.3281, 0.348], ["O", 0.8131, 0.6217, 0.6384], ["O", 0.2841, 0.9831, 0.8412], ["O", 0.2278, 0.8905, 0.5891], ["O", 0.5939, 0.2866, 0.9722], ["Lu", 0.3964, 0.1299, 0.753], ["O", 0.082, 0.7987, 0.7399], ["Lu", 0.9642, 0.4869, 0.0575], ["Lu", 0.9572, 0.5007, 0.6954], ["Ta", 0.6642, 0.502, 0.231], ["Lu", 0.1885, 0.237, 0.2433], ["O", 0.319, 0.8948, 0.0684], ["O", 0.9043, 0.1584, 0.6573], ["O", 0.0879, 0.3387, 0.9925], ["O", 0.0404, 0.0095, 0.577], ["Lu", 0.4273, 0.8461, 0.8831], ["O", 0.2842, 0.5089, 0.7622], ["O", 0.3073, 0.155, 0.0907], ["Ta", 0.2469, 0.012, 0.4559], ["Ta", 0.1933, 0.667, 0.7887], ["O", 0.1395, 0.8876, 0.3773]]}, "structure_after_r2scan": {"lattice_angstrom": [[11.125, -0.406, 0.057], [-0.406, 11.062, 0.307], [0.057, 0.307, 10.335]], "sites_fractional": [["O", 0.3719, 0.4594, 0.9643], ["O", 0.0485, 0.1578, 0.0917], ["O", 0.1807, 0.1819, 0.3887], ["Lu", 0.4625, 0.3275, 0.0863], ["Lu", 0.6778, 0.485, 0.5781], ["O", 0.0411, 0.4199, 0.2484], ["Ta", 0.4432, 0.9588, 0.186], ["Lu", 0.6749, 0.0963, 0.0397], ["O", 0.6017, 0.1656, 0.6139], ["O", 0.1767, 0.1677, 0.8505], ["Ta", 0.1441, 0.9927, 0.7377], ["O", 0.4351, 0.269, 0.4752], ["O", 0.7093, 0.3805, 0.4122], ["Lu", 0.9442, 0.8451, 0.9665], ["O", 0.3393, 0.7238, 0.7209], ["O", 0.547, 0.3556, 0.2689], ["O", 0.2227, 0.6508, 0.2508], ["Ta", 0.1239, 0.784, 0.2162], ["O", 0.881, 0.3696, 0.9216], ["O", 0.7956, 0.1799, 0.4871], ["Lu", 0.1048, 0.2684, 0.5641], ["Lu", 0.7386, 0.765, 0.7043], ["O", 0.2534, 0.6948, 0.9549], ["O", 0.7026, 0.6072, 0.4057], ["O", 0.4281, 0.0267, 0.49], ["O", 0.8417, 0.8304, 0.5273], ["O", 0.7428, 0.9907, 0.655], ["O", 0.6024, 0.4669, 0.7811], ["Lu", 0.6933, 0.7967, 0.3565], ["O", 0.6, 0.4993, 0.0573], ["Ta", 0.7135, 0.4125, 0.9015], ["O", 0.5469, 0.1097, 0.2066], ["Lu", 0.2023, 0.049, 0.0292], ["O", 0.8235, 0.9759, 0.0633], ["Lu", 0.4333, 0.5482, 0.7466], ["Lu", 0.5994, 0.1959, 0.3898], ["Ta", 0.8596, 0.0124, 0.479], ["Ta", 0.9214, 0.0567, 0.1861], ["O", 0.8607, 0.9273, 0.3139], ["Lu", 0.3551, 0.5933, 0.1171], ["O", 0.5082, 0.9741, 0.0141], ["O", 0.5696, 0.6956, 0.8206], ["Ta", 0.7699, 0.1781, 0.685], ["Ta", 0.5675, 0.9606, 0.5796], ["Lu", 0.0403, 0.8035, 0.5327], ["Ta", 0.6506, 0.6749, 0.9963], ["O", 0.4915, 0.9767, 0.7409], ["O", 0.7038, 0.6904, 0.1727], ["O", 0.3775, 0.3224, 0.766], ["O", 0.0932, 0.3469, 0.7522], ["O", 0.0498, 0.931, 0.1257], ["O", 0.7685, 0.3517, 0.7118], ["O", 0.3226, 0.0576, 0.2631], ["O", 0.7659, 0.796, 0.9087], ["O", 0.0325, 0.5837, 0.8623], ["O", 0.809, 0.4582, 0.19], ["Ta", 0.4057, 0.4264, 0.4025], ["Lu", 0.9834, 0.2088, 0.8832], ["O", 0.0211, 0.7033, 0.0927], ["O", 0.0144, 0.0077, 0.864], ["Ta", 0.2386, 0.3478, 0.8752], ["O", 0.3246, 0.4062, 0.2263], ["O", 0.8049, 0.1786, 0.1801], ["O", 0.7796, 0.1388, 0.8626], ["O", 0.9803, 0.4033, 0.5039], ["O", 0.6715, 0.999, 0.4222], ["O", 0.0933, 0.6256, 0.6038], ["O", 0.2321, 0.123, 0.6168], ["O", 0.2448, 0.4251, 0.4706], ["O", 0.5919, 0.7981, 0.5656], ["O", 0.4937, 0.7241, 0.0462], ["O", 0.4827, 0.504, 0.5479], ["O", 0.7848, 0.569, 0.943], ["O", 0.5185, 0.8505, 0.2874], ["O", 0.0227, 0.7089, 0.3536], ["O", 0.4877, 0.5632, 0.2895], ["O", 0.9615, 0.1288, 0.3533], ["Lu", 0.1054, 0.5412, 0.4054], ["Lu", 0.8779, 0.3215, 0.3369], ["O", 0.812, 0.6022, 0.661], ["O", 0.2651, 0.9571, 0.8566], ["O", 0.211, 0.9096, 0.5873], ["O", 0.6195, 0.2761, 0.9803], ["Lu", 0.4164, 0.1703, 0.6707], ["O", 0.073, 0.8149, 0.768], ["Lu", 0.971, 0.5056, 0.052], ["Lu", 0.9583, 0.4883, 0.703], ["Ta", 0.6628, 0.5079, 0.2626], ["Lu", 0.1673, 0.2922, 0.1973], ["O", 0.2851, 0.8777, 0.129], ["O", 0.9406, 0.1881, 0.6756], ["O", 0.1224, 0.3853, 0.0071], ["O", 0.0046, 0.9982, 0.5768], ["Lu", 0.4162, 0.8293, 0.8811], ["O", 0.2429, 0.5101, 0.7769], ["O", 0.2964, 0.2284, 0.0435], ["Ta", 0.2507, 0.0346, 0.4345], ["Ta", 0.1809, 0.6685, 0.792], ["O", 0.1493, 0.9065, 0.3597]]}, "run_times": ["r²SCAN and HSE06 on the channel in our DFT code, 2 runs (3 to 12 atoms): 24 to 45 s each on 16 vCPUs (AMD EPYC, Intel Xeon).", "melt, quench and vibrations of the glass with PET-MAD, 6 runs (99 atoms): 1,550 to 3,095 s each on 4 vCPUs (AMD EPYC).", "r²SCAN relaxation of the glass in our DFT code, 6 runs (99 atoms): 196 to 558 s each on 16 vCPUs (AMD EPYC, Intel Xeon).", "levels of the glass in our DFT code, once with HSE06 and twice with dielectric-dependent PBE0, 6 runs (99 atoms): 344 to 641 s each on 16 vCPUs (AMD EPYC).", "melt and quench of the film with PET-MAD, 16 runs (128 atoms): 2,063 to 2,522 s each on 4 vCPUs (AMD EPYC).", "relaxation of the sheet on the film with PET-MAD and D3, 16 runs (164 atoms): 469 to 928 s each on 4 vCPUs (AMD EPYC).", "r²SCAN+rVV10 relaxation of the stack in our DFT code, 16 runs (164 atoms): 103 to 261 s each on 16 vCPUs (AMD EPYC)."]}